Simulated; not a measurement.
{"formula": "Li3Ca2TaO6", "space_group": "C2/m", "property": "refractive index and optical absorption", "method": {"name": "r²SCAN by independent particles, moved to HSE06's gap, without excitons, local fields, phonons or spin–orbit coupling", "program": "dft", "known_error": "In our tests on 54 crystals with direct gaps over 1.2 eV, it missed the refractive index measured below the gap by 3% on average, while Abbe numbers were about a quarter too high, and absorption near the edge was often only half the measured."}, "notes": ["The onsets share the error of HSE06's gap. In our tests on 35 oxides of early transition metals to which it gave over 4 eV, HSE06's gap was always wider than the measured one, mostly an edge of absorption, by 1.0 eV on average.", "Coordinates of k are in the reciprocal axes of the conventional cell.", "The remaining notes are on the crystal's structure and ground state.", "In a wide-gap oxide of Ti, V, Nb, Ta, Mo or W, the gap in r²SCAN is typically 0 to 15% below the measured edge of absorption, by our tests."], "structure": {"cell": {"a": 5.557, "b": 10.012, "c": 5.202, "beta": 108.53}, "sites": [["Li", "2a", 0, 0, 0], ["Li", "4g", 0, 0.371, 0], ["Ca", "4h", 0, 0.17, 0.5], ["Ta", "2d", 0, 0.5, 0.5], ["O", "4i", 0.2717, 0, 0.7317], ["O", "8j", 0.2131, 0.3576, 0.7344]], "relaxed_in": "r²SCAN", "starting_structure": "a calculated one from the Alexandria database"}, "values": {"refractive_index_at_long_wavelengths": 1.85, "electronic_permittivity": 3.41, "refractive_index_at_589_nm": 1.88, "refractive_index_at_589_nm_by_polarisation": {"nearly perpendicular to the ab plane": 1.84, "at 4° from a": 1.89, "along b": 1.9}, "birefringence_at_long_wavelengths": 0.061, "birefringence_at_589_nm": 0.064, "abbe_number": 42, "onset_of_direct_absorption_at_1_per_μm_eV": 6.26, "onset_above_band_gap_eV": 0.19, "onset_of_direct_absorption_at_10_per_μm_eV": 6.45, "direct_absorption_at_589_nm_per_μm": 0, "efficiency_of_an_ideal_solar_cell_0.5_μm_thick_by_direct_absorption_percent": 0.0}, "ground_state": {"method": "r²SCAN", "program": "dft", "energy_above_hull_meV_per_atom": 40, "magnetic_order": "none"}, "notes_on_the_results": {"notes": ["Every transition is moved up by 1.11 eV, which makes the least direct gap 6.24 eV, as in HSE06. The band gap in HSE06 is 6.07 eV, and without phonons nothing is absorbed between the two.", "The transition across r²SCAN's least direct gap, at a point near k = (0, 0.88, 0), is weak: its Kane energy 2|p|²/m is 0.53 eV, as a mean over polarisations. The first transition at that point whose mean Kane energy is 1 eV or more lies 0.74 eV higher.", "Some polarisation reaches 1 per μm at 6.24 eV, and at 6.42 eV all of them do, a spread of 0.18 eV. The first polarisation lies at 35° from c and the last along b, 90° apart.", "Up to 13 eV, the mean ε₂, smoothed by 0.1 eV, has peaks of 5.7 at 7.0 eV, 3.4 at 8.7 eV, 4.4 at 10.6 eV and 4.4 at 11.9 eV.", "Spin–orbit coupling, which is left out, narrows the band gap by 0.05 eV, but hardly changes the least direct one."]}, "run_times": {"this_property": ["HSE06 single point with band energies (12 atoms, 36 k-points, bands at 4 k-points): 14 s on 16 vCPUs (Intel Xeon).", "r²SCAN single point with independent-particle optics (12 atoms, 120 k-points, 60-point k-mesh for the optics, 87 bands, k·p interpolation between the k-points): 21 s on 4 vCPUs (AMD EPYC).", "r²SCAN single point with independent-particle optics (12 atoms, 120 k-points, 1 k-point for the optics, 37 empty bands): 11 s on 4 vCPUs (AMD EPYC).", "Together these used 5.9 vCPU-minutes."]}}